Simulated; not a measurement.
{"formula": "GaS", "space_group": "P6_3/mmc", "property": "point defect", "of": {"defect": "Se on S's site"}, "method": {"name": "HSE06 supercell at one k-point, with the atoms held where r²SCAN+rVV10 left them after a search in PBEsol, and corrected for its size", "program": "VASP 6.6.1, with our DFT code for the band gap and the permittivities, and pydefect 0.10.1 for the correction", "known_error": "This sort of defect wasn't checked systematically, but donors' levels deeper than 0.1 eV were 0.3 eV from measured ones on average, and anion vacancies' 0.5 eV."}, "notes": ["Charges from +2 to −2 were calculated, in a supercell of 56 atoms whose images lie 9.5 Å apart. There, at one mean-value k-point, away from Γ, VASP relaxed 13 defect structures with PBEsol, and then, with r²SCAN+rVV10, the best at each charge that the defect held. A relaxation stops, often at its first step in the second functional, once it is predicted to gain under 4 meV more in the first or 8 meV in the second, and that gain is counted. One that runs out of steps may have up to 50 meV left. The size correction (after Kumagai and Oba) uses a static permittivity of 5.3 to 9.4 by axis.", "VASP then ran HSE06 on one of the defect's structures and on the perfect cell, with the atoms held. Those are the states that were stable in r²SCAN or might become so, and the hybrid hasn't tested any other charge. The valence-band top is the perfect cell's highest level, moved by r²SCAN's step from its k-point to the true top, and the gap of 2.3 eV is HSE06's by our DFT code.", "An electron that might trap itself beside it wasn't sought. Only the nearest neighbours are listed, so longer bonds may be left out.", "The remaining notes are on the crystal's structure and ground state.", "The gap in r²SCAN+rVV10 is typically 20 to 30% too narrow, by our tests."], "values": {"host_band_gap_eV": 2.33, "stable_charges": [0], "transition_levels": []}, "structure": {"cell": {"a": 3.579, "c": 15.566}, "sites": [["Ga", "4f", "1/3", "2/3", 0.1717], ["S", "4f", "1/3", "2/3", 0.6029]], "relaxed_in": "r²SCAN+rVV10", "starting_structure": "a measured one from the Crystallography Open Database"}, "ground_state": {"method": "r²SCAN+rVV10", "program": "our DFT code", "energy_above_hull_meV_per_atom": 0, "magnetic_order": "none"}, "notes_on_the_results": {"notes": ["The defect is neutral at every Fermi level, with no level found in the gap. No positive state was found to be stable in the gap. No negative state was found to be stable in the gap.", "Counting from the valence-band top, the study from r²SCAN+rVV10's energies, in the same gap, has no level in the gap.", "At a charge of 0, it has 3 Ga at 2.43 Å, where S had 3 Ga at 2.33 Å."]}, "run_times": {"this_property": ["Our DFT code, r²SCAN single point, 2 runs (8 atoms): 5 s (98 k-points) and 7 s (363 k-points) on 4 vCPUs (AMD EPYC).", "Our DFT code, r²SCAN single point with band energies, 3 runs (8 atoms): from 6 s (98 k-points, bands at 8 k-points) to 8 s (98 k-points, bands at 53 k-points) on 4 vCPUs (AMD EPYC), summing to 21 s.", "Our DFT code, HSE06 single point with band energies (8 atoms, 98 k-points, bands at 2 k-points): 27 s on 16 vCPUs (AMD EPYC).", "Our DFT code, r²SCAN DFPT Γ-point phonons, permittivity and Born charges with their ground state (8 atoms, 128 k-points, further k-points of its own for the field's response): 23 s on 16 vCPUs (AMD EPYC).", "pydefect, finite-size charge corrections, 11 runs: 2 to 3 s each on 4 vCPUs (AMD EPYC), summing to 23 s.", "Its runs, timed or not, include those on the perfect crystal, and the semilocal search for the defect's structures."]}}